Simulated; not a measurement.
{"material": "amorphous SiO₂/largely crystalline HfO₂ with an oxide layer of 75% Sn and 25% Sc", "family": "dipole layers between amorphous silica and largely crystalline hafnia", "design": {"dopant": "Sc", "codopant": "Sn", "share": 75}, "added_cations_1e14_per_cm2": {"Sc": 1.81, "Sn": 5.44}, "method": "Learned potentials made this structure. NEP89 quenched the two films, and PET-MAD relaxed them, and then, with every mass set to 25 u, melted the middle of the stack at 5000 K, held it at 3200 K for 4.5 ps, cooled it to 1400 K in 9 ps and then to 100 K, and relaxed it. r²SCAN at 500 eV (PAW, Γ point, dipole correction) then relaxed it for up to 12 steps, towards 0.12 eV/Å. Atoms tagged 0 stayed where the potentials put them, and those tagged 2 moved as one body. The undoped stacks' and crystalline oxides' values were calculated beforehand in the DFT code, with the same PAW files. A threshold shift is the vacuum step of a blank, which is the same stack with a layer of HfO₂, less this stack's.", "check_against_measurements": "This method missed its check: for six elements, differences between mean shifts were 0.32 V off, where 0.25 was allowed and predicting no change gives 0.44. That supports a large change's direction, and not its size. The other quantities are unchecked. Measured with Sc alone, in other stacks: −0.05 V for a whole film of its oxide, with fixed charge taken out (Adachi et al., ECS Transactions 11(4), 157, 2007). No measured shift was compared for Sn.", "limits": "There is no silicon channel, gate metal or fixed charge, and the layer was put at the interface by hand. The potentials have no explicit long-range electrostatics. PET-MAD's energies favour large dipoles more than r²SCAN's do, so it probably exaggerates differences between layers. The slab's free faces can set its gap. The melt's height is fixed by an assumed volume for each oxide, which the added thickness mostly repeats.", "note": "This is one small glass. Its step scatters from glass to glass by 0.6 to 1.2 V, depending on the layer, so only the mean of many is a prediction. A state's shares are as the DFT code divides it among the atoms, and another division would give other shares.", "zero_of_the_shifts": "The blank only adds HfO₂ to HfO₂, which should shift nothing, yet its vacuum step lies 0.26 ± 0.05 V from that of the stack with no layer, for an unknown cause. So the zero of these shifts is unsure by about that much, and those from the blank were mostly more negative than the measured ones. This layer's mean shift is negative from the blank and positive from the stack with no layer, so the calculation doesn't show which way it moves a threshold.", "threshold_shift_of_all_cells_V": {"mean": -0.063, "standard_error": 0.071, "cells": 120, "mean_from_the_stack_with_no_layer": 0.221}, "r2SCAN": {"vacuum_step_hafnia_less_silica_eV": -1.568, "slab_gap_eV": 2.849, "highest_filled_state_shares": {"Si": 0.02, "O": 0.96, "Hf": 0.01, "Sn": 0.01, "Sc": 0.0}, "lowest_empty_state_shares": {"Si": 0.02, "O": 0.6, "Hf": 0.04, "Sn": 0.33, "Sc": 0.01}, "threshold_shift_V": 0.175, "largest_force_left_eV_per_angstrom": 0.086, "dopants": {"Sc": {"effective_coordination_number": 4.51, "oxygen_bond_angstrom": 2.071, "share_of_its_oxygens_on_Si": 0.22, "share_of_its_oxygens_on_Hf": 0.78}, "Sn": {"effective_coordination_number": 4.69, "oxygen_bond_angstrom": 2.01, "share_of_its_oxygens_on_Si": 0.32, "share_of_its_oxygens_on_Hf": 0.5}}, "Si_O_Si_bridges": 41, "oxygens_on_one_Si": 13, "O_O_bonds": 0}, "structure_from_the_learned_potentials": {"cell_angstrom": [10.5, 10.5, 29.0], "elements": "Si O O O O O O O O O Si Si O Si O O O O O Si O O Si Si Si O O Si O O O O O Si Si Si Si O O O Si O Si O O Si O Si O O O O O O O Si Si O O Si O Si Si O O Si O O O O O Si Hf Hf O Hf Hf O O O Hf O Hf O O O O O O O O O O O Hf Hf O O O O O O O O O O O Hf O O O Hf O Hf Hf O Hf O O Hf O Hf Hf O O Hf O O Hf O O Hf Hf O Hf O O O Hf O Hf O O Hf O O O Sn O O Sn Sn O O O O O Sc Sn Sc Sn O O O O Sn O", "tags": "01001000000011111010000110011010001111010101011010101011001001100001111011121212221222222221112211222112122112121211121212221112211121211112122111111111111111111111111", "positions_angstrom": [[1.001, 0.464, 6.166], [0.893, 9.458, 9.905], [0.733, 9.462, 5.539], [10.414, 1.648, 5.825], [2.782, 0.139, 14.303], [9.079, 9.995, 8.503], [3.467, 5.588, 7.378], [7.79, 6.24, 5.178], [2.524, 7.428, 5.553], [0.857, 7.606, 7.491], [3.625, 1.691, 6.63], [9.263, 5.832, 5.761], [9.118, 3.042, 11.762], [4.058, 5.649, 19.054], [5.534, 9.805, 14.267], [6.401, 3.381, 11.715], [7.954, 5.295, 12.607], [1.061, 4.887, 7.728], [2.949, 10.091, 11.658], [0.24, 6.236, 8.121], [2.949, 3.075, 7.116], [9.174, 3.035, 7.858], [0.988, 7.881, 5.888], [7.773, 4.175, 11.506], [2.44, 3.854, 11.13], [4.939, 6.402, 5.23], [7.831, 2.153, 5.8], [0.079, 2.902, 12.755], [0.29, 6.35, 9.731], [4.55, 7.909, 7.31], [4.918, 1.683, 10.186], [6.599, 3.22, 7.858], [0.977, 0.293, 7.772], [2.572, 4.368, 7.991], [8.778, 1.526, 10.963], [0.03, 10.493, 9.059], [1.003, 6.533, 11.194], [7.213, 9.038, 10.349], [10.41, 6.859, 5.168], [5.198, 8.22, 12.075], [3.802, 6.824, 6.345], [7.804, 2.106, 9.835], [9.294, 2.764, 6.234], [7.971, 4.6, 9.924], [5.089, 1.95, 5.962], [5.657, 8.474, 10.563], [2.708, 3.934, 9.533], [7.906, 3.385, 8.835], [1.26, 2.858, 11.647], [3.947, 0.714, 7.863], [5.146, 1.364, 12.838], [9.305, 6.053, 7.385], [10.138, 1.119, 10.192], [6.349, 5.993, 7.34], [1.93, 5.29, 11.602], [5.075, 2.429, 11.612], [7.565, 9.588, 8.834], [6.233, 4.165, 5.403], [2.061, 7.742, 11.287], [6.339, 5.727, 5.733], [6.504, 0.295, 8.608], [4.971, 0.464, 9.106], [1.574, 9.302, 11.361], [2.498, 0.951, 5.718], [7.126, 8.416, 7.815], [6.422, 2.822, 6.271], [9.533, 4.225, 5.508], [10.338, 6.8, 12.259], [5.625, 7.131, 9.628], [3.816, 3.417, 11.82], [4.676, 9.538, 9.804], [5.906, 7.376, 8.045], [1.917, 2.955, 19.592], [8.863, 2.727, 19.694], [8.938, 4.119, 18.182], [8.847, 7.089, 23.403], [5.197, 8.25, 19.687], [1.843, 8.343, 21.819], [3.582, 9.487, 20.153], [1.847, 0.368, 22.013], [3.596, 9.755, 22.302], [5.346, 8.343, 21.821], [8.568, 8.353, 16.055], [0.099, 5.939, 23.826], [3.596, 3.132, 23.774], [8.846, 5.616, 22.017], [0.096, 8.379, 23.775], [5.344, 3.093, 21.817], [7.092, 3.131, 23.773], [7.096, 8.382, 23.778], [3.597, 0.692, 23.827], [0.024, 9.545, 20.122], [1.816, 9.841, 18.244], [2.719, 2.215, 17.717], [3.596, 4.504, 22.302], [0.096, 9.754, 22.305], [6.16, 3.158, 17.982], [0.59, 9.536, 12.588], [0.097, 3.131, 23.772], [7.095, 0.692, 23.832], [1.847, 3.094, 21.817], [7.06, 8.946, 20.014], [6.769, 7.428, 15.948], [3.597, 5.941, 23.83], [4.481, 8.75, 17.869], [8.845, 8.343, 21.821], [5.348, 0.368, 22.013], [10.439, 0.303, 18.003], [9.38, 9.053, 17.816], [5.345, 5.618, 22.014], [7.087, 9.84, 16.635], [7.096, 9.754, 22.307], [5.57, 0.685, 18.772], [1.848, 7.088, 23.401], [5.6, 2.458, 19.85], [0.113, 6.987, 20.038], [6.762, 1.248, 17.188], [8.845, 0.367, 22.018], [6.554, 1.686, 15.186], [5.347, 1.839, 23.401], [9.267, 6.532, 15.434], [8.846, 1.84, 23.402], [5.346, 7.089, 23.403], [7.094, 5.942, 23.827], [3.707, 4.353, 20.007], [3.588, 0.392, 18.359], [7.302, 1.656, 20.327], [0.097, 0.692, 23.828], [1.847, 1.841, 23.4], [0.675, 8.53, 15.37], [3.679, 8.045, 15.048], [1.72, 8.287, 19.611], [7.095, 4.505, 22.302], [0.278, 1.771, 19.446], [0.097, 4.505, 22.302], [3.547, 1.719, 19.978], [7.137, 4.22, 20.167], [1.403, 4.29, 18.065], [8.941, 8.234, 19.679], [1.849, 5.619, 22.011], [10.391, 5.542, 18.631], [3.592, 8.382, 23.772], [8.845, 3.093, 21.819], [0.554, 10.348, 14.421], [8.043, 0.667, 12.054], [0.097, 4.245, 20.205], [3.624, 3.162, 15.02], [9.527, 5.814, 13.695], [8.609, 1.351, 18.024], [5.6, 6.276, 19.143], [3.892, 9.256, 13.192], [2.703, 3.97, 16.535], [0.019, 4.146, 13.736], [1.867, 5.431, 15.427], [4.573, 0.444, 16.501], [0.39, 0.772, 16.221], [8.528, 6.625, 18.506], [7.138, 5.03, 18.36], [5.368, 8.824, 16.086], [7.336, 0.326, 13.863], [4.414, 1.408, 14.747], [3.338, 6.944, 19.736], [8.874, 9.711, 14.597], [10.395, 1.543, 13.509], [3.888, 5.306, 17.492], [2.01, 7.278, 16.0], [1.316, 7.093, 17.873]]}, "structure_after_r2SCAN": {"cell_angstrom": [10.5, 10.5, 29.0], "elements": "Si O O O O O O O O O Si Si O Si O O O O O Si O O Si Si Si O O Si O O O O O Si Si Si Si O O O Si O Si O O Si O Si O O O O O O O Si Si O O Si O Si Si O O Si O O O O O Si Hf Hf O Hf Hf O O O Hf O Hf O O O O O O O O O O O Hf Hf O O O O O O O O O O O Hf O O O Hf O Hf Hf O Hf O O Hf O Hf Hf O O Hf O O Hf O O Hf Hf O Hf O O O Hf O Hf O O Hf O O O Sn O O Sn Sn O O O O O Sc Sn Sc Sn O O O O Sn O", "tags": "01001000000011111010000110011010001111010101011010101011001001100001111011121212221222222221112211222112122112121211121212221112211121211112122111111111111111111111111", "positions_angstrom": [[1.001, 0.464, 6.166], [0.906, 9.556, 9.974], [0.733, 9.462, 5.539], [10.414, 1.648, 5.825], [3.128, 0.505, 14.255], [9.079, 9.995, 8.503], [3.467, 5.588, 7.378], [7.79, 6.24, 5.178], [2.524, 7.428, 5.553], [0.857, 7.606, 7.491], [3.625, 1.691, 6.63], [9.263, 5.832, 5.761], [9.143, 3.113, 11.743], [4.569, 6.124, 18.923], [6.013, 10.07, 14.156], [6.424, 3.48, 11.692], [8.036, 5.397, 12.553], [1.061, 4.887, 7.728], [3.112, 10.256, 11.545], [0.24, 6.236, 8.121], [2.949, 3.075, 7.116], [9.174, 3.035, 7.858], [0.988, 7.881, 5.888], [7.813, 4.254, 11.478], [2.433, 3.918, 11.14], [4.939, 6.402, 5.23], [7.831, 2.153, 5.8], [0.056, 2.997, 12.792], [0.307, 6.393, 9.724], [4.55, 7.909, 7.31], [4.932, 1.75, 10.115], [6.599, 3.22, 7.858], [0.977, 0.293, 7.772], [2.572, 4.368, 7.991], [8.819, 1.582, 10.942], [0.03, 10.522, 9.062], [1.079, 6.651, 11.14], [7.248, 9.039, 10.342], [10.41, 6.859, 5.168], [5.267, 8.357, 12.086], [3.802, 6.824, 6.345], [7.785, 2.13, 9.856], [9.294, 2.764, 6.234], [8.0, 4.631, 9.888], [5.089, 1.95, 5.962], [5.696, 8.494, 10.552], [2.666, 3.939, 9.537], [7.906, 3.385, 8.835], [1.291, 2.914, 11.743], [3.947, 0.714, 7.863], [5.152, 1.44, 12.715], [9.305, 6.053, 7.385], [10.159, 1.226, 10.118], [6.349, 5.993, 7.34], [1.93, 5.363, 11.589], [5.102, 2.535, 11.509], [7.565, 9.588, 8.834], [6.233, 4.165, 5.403], [2.178, 7.82, 11.178], [6.339, 5.727, 5.733], [6.504, 0.295, 8.608], [4.979, 0.478, 9.091], [1.767, 9.392, 11.338], [2.498, 0.951, 5.718], [7.126, 8.416, 7.815], [6.422, 2.822, 6.271], [9.533, 4.225, 5.508], [10.436, 6.998, 12.216], [5.638, 7.137, 9.638], [3.853, 3.519, 11.768], [4.713, 9.541, 9.771], [5.906, 7.376, 8.045], [2.423, 3.418, 19.503], [9.354, 3.236, 19.569], [9.458, 4.634, 18.061], [9.374, 7.579, 23.29], [5.723, 8.695, 19.596], [2.37, 8.833, 21.706], [4.108, 9.954, 20.055], [2.373, 0.859, 21.9], [4.123, 10.246, 22.189], [5.873, 8.834, 21.708], [8.988, 8.597, 16.151], [0.626, 6.429, 23.714], [4.123, 3.622, 23.661], [9.373, 6.107, 21.904], [0.623, 8.869, 23.662], [5.871, 3.583, 21.704], [7.619, 3.621, 23.66], [7.622, 8.872, 23.665], [4.124, 1.182, 23.714], [0.541, 10.025, 20.025], [2.309, 10.318, 18.168], [3.226, 2.674, 17.622], [4.123, 4.994, 22.189], [0.623, 10.244, 22.192], [6.698, 3.66, 17.832], [0.923, 9.67, 12.658], [0.624, 3.621, 23.659], [7.622, 1.182, 23.719], [2.373, 3.584, 21.704], [7.58, 9.396, 19.895], [7.139, 7.788, 16.198], [4.124, 6.432, 23.717], [4.987, 9.258, 17.818], [9.372, 8.834, 21.708], [5.875, 0.858, 21.9], [10.931, 0.796, 17.903], [9.826, 9.599, 17.76], [5.872, 6.108, 21.901], [7.57, 10.32, 16.372], [7.622, 10.244, 22.194], [6.082, 1.214, 18.614], [2.374, 7.579, 23.288], [6.104, 2.977, 19.718], [0.608, 7.463, 19.951], [7.253, 1.727, 17.05], [9.372, 0.857, 21.905], [6.91, 2.103, 15.026], [5.874, 2.329, 23.288], [9.507, 6.783, 15.344], [9.373, 2.33, 23.289], [5.872, 7.579, 23.29], [7.621, 6.433, 23.714], [4.254, 4.821, 19.874], [4.087, 0.84, 18.277], [7.799, 2.171, 20.205], [0.624, 1.182, 23.715], [2.374, 2.331, 23.288], [1.044, 8.832, 15.457], [4.102, 8.467, 15.027], [2.244, 8.758, 19.517], [7.622, 4.995, 22.189], [0.77, 2.261, 19.338], [0.624, 4.995, 22.189], [4.06, 2.19, 19.883], [7.663, 4.734, 20.02], [1.91, 4.739, 17.985], [9.475, 8.722, 19.581], [2.376, 6.109, 21.898], [10.921, 6.023, 18.533], [4.119, 8.873, 23.66], [9.372, 3.583, 21.706], [0.906, 10.575, 14.424], [8.159, 0.673, 12.034], [0.609, 4.73, 20.102], [4.096, 3.592, 14.925], [9.605, 5.995, 13.621], [9.094, 1.87, 17.873], [6.112, 6.736, 19.008], [4.278, 9.764, 13.084], [3.184, 4.404, 16.442], [0.025, 4.282, 13.73], [2.259, 5.808, 15.356], [4.992, 0.826, 16.384], [0.891, 1.2, 16.112], [9.092, 7.173, 18.26], [7.658, 5.542, 18.161], [5.795, 9.237, 16.0], [7.887, 0.544, 13.991], [4.799, 1.81, 14.681], [3.86, 7.404, 19.642], [9.355, 9.834, 14.616], [10.282, 1.648, 13.568], [4.357, 5.791, 17.36], [2.5, 7.65, 15.925], [1.856, 7.53, 17.817]]}, "run_times": ["melt and quench of 2 cells with the learned potential PET-MAD, 64 runs (167 atoms): 2,119 to 5,516 s each on 4 vCPUs (AMD EPYC, Intel Xeon).", "r²SCAN relaxation, 127 runs (167 atoms): 116 to 1,240 s each on 16 vCPUs (AMD EPYC, Intel Xeon).", "HSE06 single point, 4 runs (167 atoms): 439 to 842 s each on 16 vCPUs (AMD EPYC, Intel Xeon)."]}